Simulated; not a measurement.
{"formula": "Ge3TeSe2", "space_group": "P3m1", "property": "orbital make-up of the electronic states", "method": {"name": "r²SCAN+rVV10, with Löwdin's projections of the states", "program": "our DFT code", "known_error": "In our tests on 61 crystals, our DFT code and VASP agreed within 0.05 eV on a centre and 1 point on a share nine times in ten, but another choice of orbitals often changes a share by 10 to 60% of itself, and typically moves a centre by 0.1 eV, or by 0.3 for an early metal's d and 0.7 for a metal's p."}, "notes": ["Our DFT code projects the states on free atoms' orbitals, made orthogonal by Löwdin's method, and our own script averages over energy, so counts and shares are approximate.", "A shell's centre is the mean energy of the middle 80% of its filled states, over all its element's atoms, and its marks are the means around their 10% and 90% points. Its count includes its share of the bonds, so a formally empty shell has one too.", "Energies are from the valence-band top, and states are counted down to −17 eV. A shell may have gaps between its marks, so its centre is a mean and needn't be a level. Weight in a distant band can pull a mark far out, and the centre too.", "The shares of the highest filled and the lowest empty state are means over any states that are degenerate with them. Those within 0.3 eV can differ, since a flatter band nearby can outweigh that state.", "The rest of the states lies in shells that aren't named, such as most elements' outer s, or in no orbital, as between the atoms.", "These states are calculated without spin–orbit coupling, which would split Se 4p and Te 5p.", "The remaining notes are on the crystal's structure and ground state.", "Without spin–orbit coupling, a narrow gap in r²SCAN+rVV10 of a compound of Sb, Te, Hg or Tl can be too wide as well as too narrow.", "With spin–orbit coupling a gap in r²SCAN+rVV10 is usually too narrow, so it needn't be nearer the real one than the gap without."], "structure": {"cell": {"a": 4.007, "c": 10.456}, "sites": [["Ge", "1a", 0, 0, 0], ["Ge", "1b", "1/3", "2/3", 0.323], ["Ge", "1c", "2/3", "1/3", 0.6801], ["Te", "1a", 0, 0, 0.4702], ["Se", "1b", "1/3", "2/3", 0.8038], ["Se", "1c", "2/3", "1/3", 0.1246]], "relaxed_in": "r²SCAN+rVV10", "starting_structure": "a calculated one from the Open Quantum Materials Database"}, "values": {"filled_shells": {"Ge 4s": {"electrons_per_atom": 1.9, "centre_eV": -7.36, "lower_mark_eV": -11.1, "upper_mark_eV": -1.4}, "Ge 4p": {"electrons_per_atom": 2.1, "centre_eV": null, "lower_mark_eV": null, "upper_mark_eV": -1.3}, "Te 5s": {"electrons_per_atom": 1.7, "centre_eV": -11.64, "lower_mark_eV": -13.0, "upper_mark_eV": -6.7}, "Te 5p": {"electrons_per_atom": 4.1, "centre_eV": -3.35, "lower_mark_eV": -7.7, "upper_mark_eV": -1.1}, "Se 4p": {"electrons_per_atom": 4.3, "centre_eV": -3.61, "lower_mark_eV": -7.5, "upper_mark_eV": -1.2}}, "shares_within_0.3_eV_of_the_valence_band_top_percent": {"Se 4p": 30, "Te 5p": 25, "Ge 4s": 25, "Ge 4p": 15, "Te 5s": 1, "the rest": 3}, "shares_within_0.3_eV_of_the_conduction_band_bottom_percent": {"Ge 4p": 69, "Te 5s": 6, "Se 4p": 5, "Te 5p": 3, "Ge 4s": 2, "the rest": 14}, "shares_of_the_highest_filled_state_percent": {"Te 5p": 29, "Se 4p": 28, "Ge 4s": 26, "Ge 4p": 11, "Te 5s": 2, "the rest": 4}, "shares_of_the_lowest_empty_state_percent": {"Ge 4p": 75, "Te 5s": 7, "Se 4p": 1, "Ge 4s": 1, "Te 5p": 1, "the rest": 15}}, "ground_state": {"method": "r²SCAN+rVV10", "program": "our DFT code", "energy_above_hull_meV_per_atom": 55, "magnetic_order": "none"}, "notes_on_the_results": {"notes": ["Part of Ge 4p lies far down, among the s bands, which pull its lower mark down to −11.9 eV, and can pull its centre too, which comes out at −4.21 eV, so neither is given as a value."]}, "run_times": {"this_property": ["Our DFT code, r²SCAN+rVV10 single point with density of states (6 atoms, 243 k-points, 1,536-point k-mesh for the density of states): 15 s on 16 vCPUs (AMD EPYC)."]}}